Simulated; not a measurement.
{"property": "adsorption energy", "adsorbate": "CF2", "adsorbate_name": "difluorocarbene", "adsorbate_formula": "CF2", "surface": "a free monolayer of WS₂", "series": ["Adsorption of CF2 on layered materials, changing the material"], "definition": "The energy of the slab with one adsorbate, less those of the relaxed clean slab and the free adsorbate, so that a negative one means binding. It has no zero-point, thermal or spin–orbit term.", "method": "Plane-wave PAW DFT, with a dipole correction and Gaussian smearing of 0.01 eV, extrapolated to none. r²SCAN+rVV10 relaxed the slabs at a cutoff of 570 eV with a shifted 2×2 mesh. rev-vdW-DF2, RPBE-D3, HSE06-D3 and ωB97M-V are self-consistent single points on those structures, at 510 eV (570 for ωB97M-V). D3 is the dftd3 library's, with zero damping for RPBE and Becke–Johnson damping for HSE06. The free adsorbate is in a box, at Γ. The DFT code's cutoffs are the middle of a smooth edge, and its single points have its search for lower electronic states. The slab's runs have no spin, and that with the adsorbate was tested for a magnetic state.", "slab": "The sheet has the bulk crystal's lattice, and one atom is held so that it can't drift. Its cell has 32 S and 16 W, and one adsorbate on one side, which is 0.72 per nm².", "search": "The learned potential PET-MAD with D3 proposed poses from 80 starts and 24 further moves. DFT took a few steps in 10 trials, and went on to relax 4. The search was for the whole molecule, and didn't look for its reactions, whose products may lie much lower. Starts were put in contact, so a barrier may lie between the gas and a structure here.", "known_errors": "Against 9 measured energies of hydrocarbons, N₂ and CO on graphite or graphene, r²SCAN+rVV10 passed our check. It missed them by 0.01 eV on average (3% of their mean), and changes between like cases by 0.02 eV (7%). The other methods' errors in the energies were 6% in rev-vdW-DF2 and 6% in RPBE-D3. None of those adsorbates had F, so this case counts as unchecked. In 76 adsorptions of molecules on silicon and, less often, its oxide and nitride, mostly weak ones, the mean differences from our values corrected to CCSD(T) were 8% (0.05 eV) for r²SCAN+rVV10, 10% for rev-vdW-DF2, 12% for ωB97M-V, 15% for RPBE-D3 and 17% for HSE06-D3. In 70 random cases, two searches that were at least as thorough as this one differed by over 0.05 eV in five (by up to 1.2 eV, or about 50%), and in a sixth only one of them found a minimum with the molecule whole. So a lower structure is missed in a few per cent or more. In 25 cases, 1.3 to 2 times the area moved the energy by 0.02 eV on average (1%), and 0.19 at most. In 27 cases on nine crystalline faces, a slab half as thick again moved it by 0.01 eV on average (1%) and 0.08 at most, but on rutile TiO₂(110) the thickness moved it by up to 0.3 eV (12%).", "adsorption_energy_eV": {"r²SCAN+rVV10": -0.18, "rev-vdW-DF2": -0.16, "RPBE-D3": -0.13, "HSE06-D3": -0.19, "ωB97M-V": -0.16}, "agreement": "The 5 functionals agree on the sign. They span 0.06 eV, or 33% of r²SCAN+rVV10's value.", "in_r²SCAN+rVV10": {"geometry": {"about": "A bond here is a distance within 0.4 Å of the sum of two covalent radii, or 0.3 Å with H.", "binding": "No atom of it is within bonding distance of the surface, and it has no ordinary hydrogen bond.", "pair_that_comes_nearest_to_a_bond_ang": {"adsorbate C to surface S": 3.04}, "height_of_its_lowest_C_over_the_outermost_S_ang": 2.81, "its_most_changed_bonds_free_and_adsorbed_ang": {"C–F": [[1.305, 1.307], [1.305, 1.307]]}, "largest_move_in_the_slab_but_for_H_ang": {"S": 0.01}, "shortest_distance_to_its_periodic_images_ang": 10.61}, "parts_of_the_energy_eV": {"straining_the_slab": 0.0, "straining_the_adsorbate": 0.0, "joining_the_two_in_those_shapes": -0.18}, "rVV10's_term_within_the_whole_eV": -0.12, "bader_charges_e": {"net_on_the_adsorbate's_atoms": -0.02}, "dipole_of_the_free_adsorbate_debye": 0.68, "shift_of_the_vacuum_level_on_adsorption_eV": -0.06, "vibrations": {"about": "Harmonic and unscaled. The slab is fixed. Modes against the surface are rough, and those under 100 cm⁻¹ aren't listed.", "free_per_cm": [1214, 1086, 669], "adsorbed_per_cm": [1194, 1075, 664, 145], "change_of_zero_point_energy_on_adsorption_eV": 0.02}, "structure": {"about": "In Å, from the slab's nearest atom, with z along the outward normal.", "cell_ang": [[12.682, 0.0, 0.0], [-6.341, 10.983, 0.0], [0.0, 0.0, 20.0]], "adsorbate": ["C -0.02 -1.14 2.81", "F -1.06 -0.47 3.24", "F 1.01 -0.47 3.26"], "nearest_atoms_of_the_slab": ["S 0.00 0.00 0.00", "S -1.59 -2.75 0.01", "S 1.59 -2.75 0.01", "S -3.17 0.00 0.01", "S 3.17 0.00 0.01", "W 0.00 -1.83 -1.55", "S -1.58 2.74 0.01", "S 1.59 2.74 0.01", "W -1.59 0.92 -1.56", "W 1.59 0.92 -1.56"]}}, "orbital_levels_from_the_vacuum_eV": {"about": "A thin slab's edges differ from a thick crystal's, and may be those of either face. An empty level within 1.2 eV of the vacuum is left out.", "r²SCAN+rVV10": {"clean_slab_over_the_whole_zone": {"highest_filled": -5.95, "lowest_empty": -3.98}, "free_adsorbate": {"highest_filled": -7.59, "lowest_empty": -3.33}, "clean_slab_on_the_mesh": {"highest_filled": -6.01, "lowest_empty": -3.9}, "with_the_adsorbate_on_the_mesh": {"highest_filled": -5.93, "lowest_empty": -3.84, "shares_of_those_on_the_adsorbate": [0.01, 0.0]}}, "HSE06": {"clean_slab_over_the_whole_zone": {"highest_filled": -6.12, "lowest_empty": -3.79}, "free_adsorbate": {"highest_filled": -8.5, "lowest_empty": -2.8}, "clean_slab_on_the_mesh": {"highest_filled": -6.19, "lowest_empty": -3.69}, "with_the_adsorbate_on_the_mesh": {"highest_filled": -6.14, "lowest_empty": -3.64, "shares_of_those_on_the_adsorbate": [0.0, 0.0]}}}, "runs_below": "They are those on the slab with its adsorbate, and any that ran out of memory. The references' had like inputs, and are left out with their warnings. The first steps were stopped after six on purpose, which the DFT code can call a failure.", "run_times": ["search for poses with the learned potential PET-MAD-S 1.6.0 and D3 (51 atoms): 248 s on 16 vCPUs (AMD EPYC).", "r²SCAN+rVV10 first steps from several poses in the DFT code, 3 runs (51 atoms): 218 to 466 s each on 8 vCPUs (AMD EPYC, Intel Xeon).", "r²SCAN+rVV10 relaxation, 4 runs (51 atoms): 28 to 94 s each on 8 vCPUs (AMD EPYC).", "r²SCAN+rVV10 forces at displaced structures, for vibrations, in the DFT code (51 atoms): 535 s on 8 vCPUs (AMD EPYC).", "r²SCAN+rVV10 single point, 2 runs (51 atoms): 408 to 451 s each on 8 vCPUs (AMD EPYC).", "rev-vdW-DF2 and RPBE single points (51 atoms): 50 s on 8 vCPUs (AMD EPYC).", "HSE06 single point (51 atoms): 15 s on one H200.", "ωB97M-V single point (51 atoms): 28 s on one H200."]}